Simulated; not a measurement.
{"material": "amorphous SiO₂/largely crystalline HfO₂ with an oxide layer of 75% Ti and 25% Mg", "family": "dipole layers between amorphous silica and largely crystalline hafnia", "design": {"dopant": "Mg", "codopant": "Ti", "share": 75}, "added_cations_1e14_per_cm2": {"Mg": 1.81, "Ti": 5.44}, "method": "Learned potentials made this structure. NEP89 quenched the two films, and PET-MAD relaxed them, and then, with every mass set to 25 u, melted the middle of the stack at 5000 K, held it at 3200 K for 4.5 ps, cooled it to 1400 K in 9 ps and then to 100 K, and relaxed it. r²SCAN at 500 eV (PAW, Γ point, dipole correction) then relaxed it for up to 12 steps, towards 0.12 eV/Å. Atoms tagged 0 stayed where the potentials put them, and those tagged 2 moved as one body. The undoped stacks' and crystalline oxides' values were calculated beforehand in the DFT code, with the same PAW files. A threshold shift is the vacuum step of a blank, which is the same stack with a layer of HfO₂, less this stack's.", "check_against_measurements": "This method missed its check: for six elements, differences between mean shifts were 0.32 V off, where 0.25 was allowed and predicting no change gives 0.44. That supports a large change's direction, and not its size. The other quantities are unchecked. Measured with Ti alone, in other stacks: about +0.25 V for 1 nm of its oxide (Maeng et al., Applied Physics Letters 96, 082905, 2010).", "limits": "There is no silicon channel, gate metal or fixed charge, and the layer was put at the interface by hand. The potentials have no explicit long-range electrostatics. PET-MAD's energies favour large dipoles more than r²SCAN's do, so it probably exaggerates differences between layers. The slab's free faces can set its gap. The melt's height is fixed by an assumed volume for each oxide, which the added thickness mostly repeats.", "note": "This is one small glass. Its step scatters from glass to glass by 0.6 to 1.2 V, depending on the layer, so only the mean of many is a prediction. A state's shares are as the DFT code divides it among the atoms, and another division would give other shares.", "zero_of_the_shifts": "The blank only adds HfO₂ to HfO₂, which should shift nothing, yet its vacuum step lies 0.26 ± 0.05 V from that of the stack with no layer, for an unknown cause. So the zero of these shifts is unsure by about that much, and those from the blank were mostly more negative than the measured ones. This layer's mean shift is negative from the blank and positive from the stack with no layer, so the calculation doesn't show which way it moves a threshold.", "threshold_shift_of_all_cells_V": {"mean": -0.209, "standard_error": 0.064, "cells": 125, "mean_from_the_stack_with_no_layer": 0.057}, "r2SCAN": {"vacuum_step_hafnia_less_silica_eV": -1.379, "slab_gap_eV": 3.593, "highest_filled_state_shares": {"Si": 0.02, "O": 0.95, "Hf": 0.01, "Ti": 0.01, "Mg": 0.01}, "lowest_empty_state_shares": {"Si": 0.0, "O": 0.22, "Hf": 0.05, "Ti": 0.72, "Mg": 0.01}, "threshold_shift_V": 0.138, "largest_force_left_eV_per_angstrom": 0.082, "dopants": {"Mg": {"effective_coordination_number": 4.19, "oxygen_bond_angstrom": 2.011, "share_of_its_oxygens_on_Si": 0.44, "share_of_its_oxygens_on_Hf": 0.78}, "Ti": {"effective_coordination_number": 4.19, "oxygen_bond_angstrom": 1.858, "share_of_its_oxygens_on_Si": 0.5, "share_of_its_oxygens_on_Hf": 0.5}}, "Si_O_Si_bridges": 37, "oxygens_on_one_Si": 22, "O_O_bonds": 0}, "structure_from_the_learned_potentials": {"cell_angstrom": [10.5, 10.5, 29.0], "elements": "Si Si O O O O Si Si O Si Si Si O O Si O O O O O Si Si Si O Si Si O O Si Si O Si O O O O O Si Si O O O O O O O O O O O Si O Si O O O Si O O O Si O O O O O O O O Si Si O O O O O Hf Hf Hf O O O Hf O O O O O Hf O Hf O Hf O O O O Hf O O Hf O Hf Hf Hf O O Hf Hf O Hf O O O O O Hf O O O O O Hf Hf Hf O Hf O Hf O O O O O O Hf O O O O O Hf O Hf Ti Mg O O O Ti O O O Ti O O Ti O O O O O Ti O Ti Mg", "tags": "1110111010001000001010101001111100010000111001100100101001011110011001011121111112121222212121211222122211121122221211122121211222111122222211211111111111111111111111", "positions_angstrom": [[1.606, 1.656, 11.505], [8.136, 1.018, 9.27], [1.879, 5.658, 9.642], [2.651, 1.291, 7.315], [4.284, 7.303, 14.582], [7.519, 7.696, 10.046], [4.969, 9.615, 11.992], [8.625, 1.405, 6.206], [6.189, 5.619, 10.93], [2.862, 2.906, 7.246], [1.826, 6.92, 8.598], [10.411, 3.842, 6.156], [6.704, 5.198, 13.381], [6.499, 3.457, 7.479], [7.624, 4.631, 7.523], [4.256, 3.054, 6.324], [7.015, 5.874, 6.699], [8.949, 10.359, 5.783], [4.214, 10.009, 13.383], [7.37, 8.236, 5.657], [9.299, 0.634, 11.934], [3.783, 0.12, 7.353], [2.616, 4.259, 10.096], [3.461, 9.398, 6.322], [7.602, 6.051, 10.271], [7.291, 8.768, 8.864], [8.755, 1.414, 7.849], [1.558, 1.566, 17.838], [2.978, 1.115, 17.222], [6.625, 1.747, 11.509], [7.936, 1.374, 12.447], [3.512, 5.95, 15.06], [2.096, 7.242, 5.452], [6.136, 8.044, 7.974], [7.091, 1.838, 5.72], [4.256, 4.717, 14.265], [9.135, 4.276, 7.069], [0.604, 6.722, 5.94], [6.324, 7.329, 6.51], [3.176, 3.6, 8.704], [0.44, 4.782, 12.376], [0.056, 1.697, 12.232], [7.277, 2.142, 10.064], [7.843, 4.937, 9.087], [9.776, 2.42, 5.574], [6.05, 8.598, 12.633], [1.728, 8.352, 9.429], [1.421, 3.504, 6.739], [3.222, 7.095, 7.775], [5.807, 2.975, 12.086], [3.409, 7.758, 6.297], [8.639, 8.682, 7.904], [6.603, 0.475, 16.339], [4.869, 7.239, 5.788], [3.833, 8.947, 11.065], [10.0, 7.893, 5.675], [8.78, 8.806, 6.256], [1.909, 0.27, 10.68], [7.026, 10.352, 9.112], [3.725, 2.561, 17.054], [10.162, 6.128, 12.148], [8.848, 8.696, 18.702], [1.682, 2.983, 10.612], [5.224, 0.85, 7.128], [3.758, 9.966, 8.814], [8.962, 5.897, 11.105], [3.697, 4.589, 11.243], [0.204, 5.249, 5.319], [0.657, 6.54, 7.557], [2.741, 9.504, 9.992], [5.748, 2.313, 6.607], [9.277, 0.485, 10.312], [6.749, 4.951, 16.102], [5.944, 3.947, 18.119], [7.934, 2.441, 23.676], [10.445, 8.026, 15.396], [8.991, 8.7, 16.765], [7.368, 5.638, 18.038], [2.567, 6.465, 18.059], [3.575, 7.684, 19.141], [2.652, 8.03, 16.614], [2.684, 5.946, 23.669], [10.269, 7.674, 19.56], [10.375, 2.444, 23.618], [1.523, 9.348, 14.055], [7.936, 5.94, 23.67], [2.677, 9.445, 23.673], [10.329, 7.697, 21.662], [9.08, 7.693, 23.248], [0.604, 7.128, 17.787], [6.493, 9.441, 22.148], [0.824, 2.625, 19.944], [9.081, 0.69, 23.25], [1.094, 5.964, 20.009], [7.606, 4.188, 21.859], [6.467, 7.387, 17.862], [0.232, 9.877, 17.188], [3.827, 0.692, 23.248], [5.079, 0.691, 21.664], [7.608, 0.689, 21.862], [5.125, 3.674, 15.957], [5.08, 7.69, 21.661], [3.827, 7.694, 23.245], [3.83, 4.193, 23.25], [0.284, 0.657, 19.124], [6.035, 9.502, 20.076], [7.171, 7.794, 15.035], [1.244, 5.946, 22.142], [5.447, 7.692, 19.511], [6.174, 5.797, 19.967], [6.494, 5.94, 22.147], [7.607, 7.692, 21.86], [5.079, 4.192, 21.665], [10.331, 0.692, 21.662], [8.982, 1.22, 18.802], [10.376, 5.945, 23.615], [0.198, 5.728, 16.138], [3.47, 4.889, 19.123], [6.304, 0.576, 17.968], [2.357, 7.696, 21.854], [2.359, 0.696, 21.857], [0.873, 9.417, 19.994], [6.493, 2.438, 22.148], [7.894, 5.886, 14.698], [1.241, 9.446, 22.143], [8.724, 3.911, 18.239], [7.491, 2.344, 18.25], [10.371, 9.446, 23.618], [1.244, 2.444, 22.145], [2.682, 2.445, 23.674], [0.982, 4.591, 17.7], [6.43, 2.333, 20.001], [3.867, 5.488, 16.615], [8.963, 6.035, 19.507], [5.118, 9.441, 23.616], [9.081, 4.19, 23.246], [5.124, 2.441, 23.622], [5.126, 5.945, 23.621], [7.929, 9.442, 23.681], [2.358, 4.194, 21.859], [3.887, 2.453, 19.772], [10.28, 4.442, 19.494], [10.33, 4.19, 21.66], [5.04, 0.728, 19.562], [4.89, 4.005, 19.711], [10.346, 3.442, 13.468], [9.609, 4.484, 14.992], [5.527, 10.092, 15.551], [4.653, 2.157, 14.618], [1.492, 9.146, 15.956], [1.874, 5.899, 15.048], [8.051, 10.312, 16.142], [5.638, 0.46, 11.388], [0.095, 8.447, 13.417], [2.644, 0.399, 15.794], [6.744, 2.138, 16.215], [3.493, 0.965, 14.165], [9.401, 6.748, 13.51], [3.664, 0.111, 18.274], [2.487, 1.755, 12.857], [0.618, 7.459, 11.971], [9.526, 9.78, 12.742], [5.308, 4.697, 12.229], [8.799, 6.476, 16.674], [5.631, 8.524, 14.454], [2.361, 3.246, 18.613]]}, "structure_after_r2SCAN": {"cell_angstrom": [10.5, 10.5, 29.0], "elements": "Si Si O O O O Si Si O Si Si Si O O Si O O O O O Si Si Si O Si Si O O Si Si O Si O O O O O Si Si O O O O O O O O O O O Si O Si O O O Si O O O Si O O O O O O O O Si Si O O O O O Hf Hf Hf O O O Hf O O O O O Hf O Hf O Hf O O O O Hf O O Hf O Hf Hf Hf O O Hf Hf O Hf O O O O O Hf O O O O O Hf Hf Hf O Hf O Hf O O O O O O Hf O O O O O Hf O Hf Ti Mg O O O Ti O O O Ti O O Ti O O O O O Ti O Ti Mg", "tags": "1110111010001000001010101001111100010000111001100100101001011110011001011121111112121222212121211222122211121122221211122121211222111122222211211111111111111111111111", "positions_angstrom": [[1.627, 1.655, 11.516], [8.141, 1.01, 9.273], [1.882, 5.655, 9.639], [2.651, 1.291, 7.315], [4.274, 7.279, 14.613], [7.516, 7.691, 10.042], [4.973, 9.594, 12.013], [8.625, 1.405, 6.206], [6.213, 5.604, 10.962], [2.862, 2.906, 7.246], [1.826, 6.92, 8.598], [10.411, 3.842, 6.156], [6.71, 5.127, 13.416], [6.499, 3.457, 7.479], [7.624, 4.631, 7.523], [4.256, 3.054, 6.324], [7.015, 5.874, 6.699], [8.949, 10.359, 5.783], [4.218, 10.005, 13.394], [7.37, 8.236, 5.657], [9.323, 0.618, 11.929], [3.783, 0.12, 7.353], [2.616, 4.257, 10.097], [3.461, 9.398, 6.322], [7.609, 6.049, 10.276], [7.291, 8.768, 8.864], [8.755, 1.414, 7.849], [1.581, 1.533, 17.872], [3.001, 1.096, 17.247], [6.642, 1.731, 11.511], [7.973, 1.389, 12.44], [3.51, 5.918, 15.087], [2.096, 7.242, 5.452], [6.136, 8.044, 7.974], [7.091, 1.838, 5.72], [4.257, 4.694, 14.289], [9.135, 4.276, 7.069], [0.604, 6.722, 5.94], [6.324, 7.329, 6.51], [3.176, 3.6, 8.704], [0.391, 4.732, 12.412], [0.075, 1.676, 12.235], [7.281, 2.135, 10.063], [7.843, 4.937, 9.087], [9.776, 2.42, 5.574], [6.032, 8.556, 12.658], [1.727, 8.351, 9.432], [1.421, 3.504, 6.739], [3.222, 7.095, 7.775], [5.805, 2.945, 12.093], [3.409, 7.758, 6.297], [8.639, 8.682, 7.904], [6.624, 0.445, 16.37], [4.869, 7.239, 5.788], [3.836, 8.946, 11.072], [10.0, 7.893, 5.675], [8.78, 8.806, 6.256], [1.918, 0.271, 10.684], [7.026, 10.352, 9.112], [3.734, 2.544, 17.072], [10.151, 6.1, 12.187], [8.858, 8.656, 18.733], [1.69, 2.985, 10.624], [5.224, 0.85, 7.128], [3.758, 9.966, 8.814], [8.962, 5.907, 11.123], [3.703, 4.585, 11.24], [0.204, 5.249, 5.319], [0.657, 6.54, 7.557], [2.748, 9.501, 9.995], [5.748, 2.313, 6.607], [9.283, 0.469, 10.31], [6.756, 4.934, 16.146], [5.951, 3.912, 18.153], [7.914, 2.39, 23.727], [10.471, 7.995, 15.422], [9.021, 8.668, 16.804], [7.374, 5.617, 18.094], [2.573, 6.421, 18.071], [3.541, 7.627, 19.198], [2.66, 8.016, 16.654], [2.664, 5.894, 23.72], [10.271, 7.631, 19.61], [10.355, 2.393, 23.669], [1.534, 9.322, 14.07], [7.916, 5.888, 23.722], [2.657, 9.394, 23.724], [10.309, 7.645, 21.713], [9.06, 7.642, 23.299], [0.604, 7.102, 17.828], [6.473, 9.39, 22.199], [0.835, 2.581, 19.987], [9.061, 0.639, 23.301], [1.08, 5.913, 20.059], [7.586, 4.136, 21.91], [6.418, 7.33, 17.906], [0.248, 9.857, 17.211], [3.807, 0.641, 23.3], [5.059, 0.64, 21.715], [7.588, 0.637, 21.913], [5.146, 3.651, 15.978], [5.06, 7.639, 21.712], [3.807, 7.643, 23.296], [3.81, 4.142, 23.301], [0.298, 0.611, 19.141], [6.015, 9.441, 20.115], [7.168, 7.774, 15.06], [1.224, 5.895, 22.193], [5.412, 7.635, 19.562], [6.172, 5.752, 20.019], [6.474, 5.889, 22.198], [7.587, 7.641, 21.911], [5.059, 4.14, 21.716], [10.311, 0.641, 21.714], [9.008, 1.213, 18.837], [10.356, 5.894, 23.666], [0.182, 5.69, 16.183], [3.475, 4.848, 19.153], [6.316, 0.548, 17.997], [2.337, 7.645, 21.905], [2.338, 0.644, 21.908], [0.863, 9.376, 20.037], [6.472, 2.387, 22.2], [7.869, 5.864, 14.728], [1.221, 9.394, 22.194], [8.724, 3.885, 18.284], [7.502, 2.314, 18.287], [10.351, 9.394, 23.669], [1.224, 2.393, 22.196], [2.662, 2.394, 23.725], [0.987, 4.565, 17.748], [6.444, 2.283, 20.042], [3.878, 5.459, 16.639], [8.968, 5.997, 19.555], [5.098, 9.39, 23.667], [9.06, 4.138, 23.297], [5.104, 2.39, 23.673], [5.106, 5.894, 23.672], [7.909, 9.39, 23.732], [2.338, 4.143, 21.91], [3.902, 2.415, 19.796], [10.279, 4.393, 19.538], [10.31, 4.139, 21.711], [5.059, 0.683, 19.604], [4.899, 3.964, 19.75], [10.24, 3.397, 13.491], [9.575, 4.456, 15.038], [5.549, 10.07, 15.574], [4.68, 2.128, 14.64], [1.506, 9.121, 15.97], [1.872, 5.869, 15.11], [8.076, 10.282, 16.193], [5.681, 0.423, 11.415], [0.104, 8.423, 13.44], [2.662, 0.382, 15.817], [6.773, 2.106, 16.239], [3.501, 0.959, 14.185], [9.405, 6.718, 13.551], [3.691, 0.089, 18.295], [2.514, 1.758, 12.863], [0.628, 7.418, 12.011], [9.544, 9.767, 12.748], [5.309, 4.675, 12.239], [8.794, 6.467, 16.706], [5.63, 8.498, 14.482], [2.369, 3.212, 18.656]]}, "run_times": ["melt and quench of 2 cells with the learned potential PET-MAD, 64 runs (166 atoms): 2,293 to 5,733 s each on 4 vCPUs (AMD EPYC, Intel Xeon).", "r²SCAN relaxation, 127 runs (166 atoms): 90 to 1,188 s each on 16 vCPUs (AMD EPYC, Intel Xeon).", "HSE06 single point, 4 runs (166 atoms): 429 to 590 s each on 16 vCPUs (AMD EPYC)."]}